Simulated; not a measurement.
{"formula": "ScHf5P6", "space_group": "C2/m", "property": "optical response and colour of a metal", "method": {"name": "r²SCAN", "program": "dft", "known_error": "In our tests on 21 metals, its reflectance near 633 nm missed the measured one by 4 percentage points in the median, but by 19 to 28 in copper, TiN and AuAl₂, and in an earlier test by 38 in VN."}, "notes": ["The spectrum is that of independent particles, without local fields or spin–orbit coupling. The free electrons' damping isn't calculated, but taken as 0.1 eV. The transitions between bands are smeared by 0.1 eV, and their lifetimes, which would smooth peaks and dips, are left out.", "A reflectance is a flat surface's at normal incidence, and the colour is that of its mirror reflection in daylight. They and ε are means over polarisations. The film is free-standing and has that mean ε, and the sunlight is AM1.5G. The sphere is far smaller than the wavelength, and a value for a range is a mean over photon energy. The dip is the lowest clear local minimum from 390 to 750 nm, and its place is only rough.", "The lowest plasmon is taken as the first energy at which ε₁ rises through zero with an ε₂ under 2, or under 5 if that zero is sharp. The strongest peak of energy loss can lie far higher. Over 8 eV ε₁ often grazes zero, so the plasmon can be many eV wide, and another zero could have counted. Its energy hasn't been tested against measurement."], "values": {"unscreened_plasma_energy_of_free_electrons_eV": 5.73, "least_unscreened_plasma_energy_over_polarisations_eV": 5.25, "polarisation_of_plasmon_and_onset": "in the direction in which the crystal conducts best", "lowest_plasmon_eV": 19.39, "interband_onset_eV": null, "reflectance_percent": {"450 nm": 35, "550 nm": 36, "633 nm": 36, "650 nm": 37}, "permittivity_at_633_nm": {"ε1": 0.55, "ε2": 7.5}, "dip_in_reflectance": {"wavelength_nm": 600, "reflectance_percent": 35}, "interband_ε2": {"0.5 eV": 36, "0.75 eV": 14, "1 eV": 9.8, "1.25 eV": 7.4, "1.5 eV": 5.9, "2 eV": 7.3, "3 eV": 9.2, "5 eV": 10}, "colour_CIELAB": {"L*": 66, "a*": 0, "b*": 0, "C*": 1}, "sunlight_absorbed_by_an_opaque_piece_percent": 41, "daylight_through_a_10_nm_film_percent": 45, "width_of_hyperbolic_range_eV": 0.0, "absorption_of_a_small_sphere_in_water_um2_per_um3": {"400 to 700 nm": 20, "700 to 1350 nm": 10}, "mean_interband_ε2_from_800_to_2500_nm": 12}, "structure": {"cell": {"a": 6.408, "b": 11.101, "c": 6.418, "beta": 109.46}, "sites": [["Sc", "2a", 0, 0, 0], ["Hf", "2d", 0, 0.5, 0.5], ["Hf", "4g", 0, 0.3336, 0], ["Hf", "4h", 0, 0.1645, 0.5], ["P", "4i", 0.2511, 0, 0.7513], ["P", "8j", 0.2491, 0.3328, 0.7486]], "relaxed_in": "r²SCAN", "starting_structure": "a calculated one from the Alexandria database"}, "ground_state": {"method": "r²SCAN", "program": "dft", "energy_above_hull_meV_per_atom": 47, "magnetic_order": "none"}, "notes_on_the_results": {"notes": ["The free electrons' plasma energy is 5.73 eV (6.0 at 53° from a, 5.9 along b and 5.2 at 33° from c). The plasmon is given for light polarised in the direction in which the crystal conducts best. That polarisation's ε₁ first rises through zero at 1.91 eV, but with an ε₂ of 7.2 that is too damped to count as a plasmon. The lowest zero that is sharp, or has little loss, is the plasmon at 19.39 eV.", "Up to 8 eV, the mean ε₂ of the transitions between bands has a local peak of 11 at 4.0 eV. For light polarised in the direction in which the crystal conducts best, the ε₂ of the transitions between bands is already over 1 at 0.3 eV, the lowest energy that is looked at, so no onset is given. A clear window, in which it stays under 1 just above the plasmon, is looked for only where the plasmon lies under 5 eV.", "Between 0.5 and 5 eV, a small sphere of it in water absorbs with its most prominent peak at 1.73 eV, where its cross-section for each volume is 28 μm² per μm³ and ε is −3.2 + 6.6i. By 5 eV that cross-section has risen further, to 42. The sphere's plasmon needs ε₁ near −3.5 and a small ε₂."]}, "run_times": {"this_property": ["r²SCAN single point with independent-particle optics (12 atoms, 288 k-points, 183 bands, k·p interpolation between the k-points): 88 s on 16 vCPUs (AMD EPYC)."]}}